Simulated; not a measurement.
{"step": "AlF* → Al* + F*", "face": "Ni₂Al₃(10-11)", "about": "Part of a network of reactions for the thermal atomic layer deposition of Ni2Al3 on itself. The slab was cut from the crystal at rev-vdW-DF2's lattice (a = 4.023, c = 4.895 Å), and is 8.5 Å thick, with its lowest 56% of atoms held and Al outermost. In rev-vdW-DF2 it had the lowest surface energy of 27 endings of 9 low-index faces that aren't polar, each in its smallest cell, at chemical potentials midway between those of the film's equilibria with its two neighbouring solids. In rev-vdW-DF2's tests of this slab with Cl, CO and an adatom, a finer k-mesh than the energies' moved an energy of adsorption by up to 0.01 eV (0.9%), a wider cell (where the site was the same) by 0.01 eV (0.9%), and more held layers by 0.04 eV (2.9%), where the percentages are of those energies' mean size.", "method": "Plane-wave PAW DFT in our DFT code. rev-vdW-DF2 made the structures and vibrations, from starts that learned potentials proposed, and r²SCAN+rVV10, optB88-vdW and RPBE are single points on those structures. optB88-vdW is close kin to rev-vdW-DF2, so their agreement shows little, and RPBE has no dispersion, so it binds large fragments too weakly. A star marks what is adsorbed. Each fragment is alone in its cell on a clean face, where a film that grows is crowded and rough. Energies are electronic, with no zero-point energy unless they say so. The slab is Al60Ni30, with its lowest 50 atoms held, in a cell of 1.21 nm² by 22.5 Å, with a dipole correction. Its k-mesh is 2×2 shifted for structures and 3×3 for energies, which are extrapolated from a Gaussian smearing of 0.2 eV. Each energy had a search for lower electronic states. rev-vdW-DF2's also tested for a magnet, and the other methods have spin only where it found one. Wavenumbers are with the slab held still, so by the reduced mass the stretch of a bond to one of its atoms is too low, by up to about half where that atom is much the lighter. Reactants and products are each at their lowest found, and apart, from runs that aren't among those timed here. Free molecules and solids were relaxed in rev-vdW-DF2 too, in cells and meshes of their own, and each method has one cutoff for them and the slab. Atoms count as bonded within 1.22 times the sum of their covalent radii plus 0.1 Å, and hollows of different stacking aren't told apart.", "search": "The learned potential PET-MAD began 18 scans and 40 guesses with the bonds half made, and refined the lowest, which it also tried at 24 other places. Another learned potential climbed from 32 copies of the lowest tops. DFT tried 4 of the lowest paths, and a lower one may exist. Moves between sites and conformers are taken to be faster than the step. One calculator jumped between all these structures, which is the likely cause of any warning on its trajectory's energy.", "known_errors": ["Against 15 barriers of small molecules on Ru, Rh, Ir and NiAl, derived from measurements (three are those of functionals that match molecular beams, one of them RPBE), the mean absolute error was 0.41 eV (46% of the mean size) in rev-vdW-DF2, 0.50 (55%) in r²SCAN+rVV10, 0.35 (39%) in optB88-vdW and 0.16 (18%) in RPBE. On average rev-vdW-DF2 put the 7 from the gas 0.56 eV (77%) too low, the 5 splittings on the surface 0.29 eV (31%) too low and the 3 recombinations 0.28 eV (22%) too high. In rev-vdW-DF2, 29 differences between them of over 0.2 eV (0.87 on average) were 58% off, and 86% had the right sign. So rev-vdW-DF2 missed our pass mark (0.2 eV and 25%, with differences under 50% off and 85% right in sign). RPBE met it. Trends between faces are barely tested. No measured case had a halogen, a precursor or a large ligand, or was on Mo or a silicide.", "In all 26 whole reactions that were checked against tabulated enthalpies (of metal halides, carbonyls and RuO₄), all four methods put the way from the gaseous precursor to the film too far uphill, by a mean 1.6 to 1.9 eV a molecule (47% to 57% of the mean size). Their spread doesn't show this error, and how it's shared among the steps is unknown.", "A random 162 steps were searched again on PET-MAD alone, about three times as hard and from another seed. In rev-vdW-DF2 its top was over 0.1 eV lower (about 14% of a typical barrier) in 24, and that much higher in 11. Only 10 of the lower ones were converged saddles that lead to the products, and those were at most 0.5 eV lower.", "As a test of the program alone, VASP made r²SCAN+rVV10 single points on the same structures for 1099 steps of smaller fragments without spin. Its barriers differed from our DFT code's by a mean 0.004 eV (0.6% of their mean size), and by at most 0.03."], "outcome": "The top is a saddle that was converged on DFT's forces, with a negative curvature along its mode. DFT relaxations from its two sides gave the structures before and after it. Those could stop at 0.05 eV/Å, so either may be a shelf and no true minimum.", "top_above_the_reactants_eV": {"rev-vdW-DF2": 0.62, "r²SCAN+rVV10": 0.71, "optB88-vdW": 0.59, "RPBE": 0.82, "range": "0.23 eV, 34% of their mean size (0.12 eV without RPBE)"}, "top_above_the_free_molecule_eV": {"rev-vdW-DF2": -1.41, "r²SCAN+rVV10": -1.71, "optB88-vdW": -1.4, "RPBE": -1.15, "range": "0.56 eV, 40% of their mean size (0.31 eV without RPBE)", "signs": "agree"}, "reaction_energy_eV": {"rev-vdW-DF2": -0.22, "r²SCAN+rVV10": -0.27, "optB88-vdW": -0.23, "RPBE": -0.06, "range": "0.21 eV, 108% of their mean size (0.05 eV without RPBE)", "signs": "agree"}, "rates": {"about": "By transition-state theory, at kT/h over the highest in free energy of the top and the two sides, with no tunnelling, diffusion or count of equivalent paths. Where two fragments meet, a constant is per site, and is to be multiplied by both coverages. The adsorbate's atoms vibrate harmonically on a rigid slab, with imaginary modes and those under 50 cm⁻¹ raised to that, which understates the entropy of what is loosely bound.", "°C": [200, 300, 400], "forward": {"rev-vdW-DF2_zero_point_change_to_the_top_eV": -0.02, "rev-vdW-DF2_prefactor_over_the_top_at_300_°C_per_s": "2.0e+12", "log10_rate_constant_per_s": {"rev-vdW-DF2": [6.0, 7.1, 7.9], "r²SCAN+rVV10": [5.0, 6.3, 7.2], "optB88-vdW": [6.2, 7.3, 8.1], "RPBE": [3.7, 5.3, 6.3], "range": [2.5, 2.0, 1.8], "range_without_RPBE": [1.2, 1.0, 0.9]}}, "backward": {"rev-vdW-DF2_zero_point_change_to_the_top_eV": -0.01, "rev-vdW-DF2_prefactor_over_the_top_at_300_°C_per_s": "7.8e+12", "log10_rate_constant_per_s": {"rev-vdW-DF2": [4.1, 5.6, 6.7], "r²SCAN+rVV10": [2.6, 4.4, 5.7], "optB88-vdW": [4.2, 5.8, 6.8], "RPBE": [3.6, 5.3, 6.4], "range": [1.6, 1.4, 1.1], "range_without_RPBE": [1.6, 1.4, 1.1]}}, "from_the_gas": {"about": "Of an ideal gas that is trapped at every collision, and then either leaves or takes this step, on 15 sites a nm².", "collisions_per_site_and_s_at_10_Pa": [12000.0, 11000.0, 10000.0], "log10_chance_per_collision": {"rev-vdW-DF2": [0.0, 0.0, 0.0], "r²SCAN+rVV10": [0.0, 0.0, 0.0], "optB88-vdW": [0.0, 0.0, 0.0], "RPBE": [0.0, 0.0, 0.0], "range": [0.0, 0.0, 0.0], "range_without_RPBE": [0.0, 0.0, 0.0]}}}, "in_rev-vdW-DF2": {"apart": {"AlF*": "Al to 4 Al", "Al*": "Al to 4 Al", "F*": "F to 2 Al"}, "along_the_path": {"before": {"eV_against_the_top_on_the_structures_mesh": -0.2, "parting_Al1–F2_Å": 1.92, "bonded": "Al to 4 Al; F to 1 Al"}, "top": {"eV_against_the_top_on_the_structures_mesh": 0.0, "parting_Al1–F2_Å": 2.73, "bonded": "Al to 4 Al; F to 1 Al"}, "after": {"eV_against_the_top_on_the_structures_mesh": -0.51, "parting_Al1–F2_Å": 3.68, "bonded": "Al to 4 Al; F to 2 Al"}}, "at_the_top": {"bonds_to_the_slab_Å": {"Al1–Al(s)": [2.63, 2.65, 2.66, 2.82], "F2–Al(s)": [1.74]}, "bader_charge_e": -0.78, "bader_charges_e": {"Al1": 0.15, "F2": -0.93}, "work_function_eV": {"clean": 3.87, "with_it": 4.25}, "largest_move_of_a_slab_atom_Å": 0.34, "wavenumbers_cm-1": "48i 100 164 182 203 497", "structure_Å": "Al1 0.00 0.00 1.89; F2 2.22 -1.59 1.88; Al(s) 1.23 1.55 0.10; Al(s) -0.90 -1.84 0.21; Al(s) -1.53 1.11 0.06; Al(s) 1.98 -1.14 0.22"}}, "notes": ["No barrier was sought between the gas and its adsorbed state."], "run_times": ["a search for a fragment's poses with the learned potential PET-MAD (92 atoms): 109 s on 16 vCPUs (Intel Xeon).", "a search for a step's saddles with the learned potential PET-MAD (92 atoms): 864 s on 16 vCPUs (Intel Xeon).", "rev-vdW-DF2 search for a saddle and its ends in our DFT code, with the learned potential PET-MAD choosing the steps, 2 runs (92 atoms): 825 to 1,739 s each on 16 vCPUs (Intel Xeon).", "rev-vdW-DF2 relaxation of a slab in our DFT code (90 atoms): 31 s on 16 vCPUs (AMD EPYC).", "rev-vdW-DF2 single point on a slab in our DFT code, with a search for lower electronic states, 3 runs (90 to 92 atoms): 27 to 277 s each on 16 vCPUs (AMD EPYC, Intel Xeon).", "r²SCAN+rVV10 single point on a slab in our DFT code, with a search for lower electronic states, 2 runs (90 to 92 atoms): 115 to 155 s each on 16 vCPUs (AMD EPYC, Intel Xeon).", "optB88-vdW single point on a slab in our DFT code, with a search for lower electronic states, 2 runs (90 to 92 atoms): 32 to 38 s each on 16 vCPUs (AMD EPYC).", "RPBE single point on a slab in our DFT code, with a search for lower electronic states, 2 runs (90 to 92 atoms): 39 to 81 s each on 16 vCPUs (AMD EPYC).", "searches for saddles and their ends with a learned potential, and not DFT (92 atoms): 23 s on one shared H100.", "rev-vdW-DF2 force constants of an adsorbate by finite differences in our DFT code (92 atoms): 296 s on 16 vCPUs (Intel Xeon)."]}